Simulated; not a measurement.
{"formula": "Pd8Cu2Si", "space_group": "C2/m", "property": "orbital make-up of the electronic states", "method": {"name": "r²SCAN, with Löwdin's projections of the states", "program": "our DFT code", "known_error": "In our tests on 61 crystals, our DFT code and VASP agreed within 0.05 eV on a centre and 1 point on a share nine times in ten, but another choice of orbitals often changes a share by 10 to 60% of itself, and typically moves a centre by 0.1 eV, or by 0.3 for an early metal's d and 0.7 for a metal's p."}, "notes": ["Our DFT code projects the states on free atoms' orbitals, made orthogonal by Löwdin's method, and our own script averages over energy, so counts and shares are approximate.", "A shell's centre is the mean energy of the middle 80% of its filled states, over all its element's atoms, and its marks are the means around their 10% and 90% points. Its count includes its share of the bonds, so a formally empty shell has one too.", "Energies are from the Fermi level, and states are counted down to −12 eV, or −17 for Si 3p. A shell may have gaps between its marks, so its centre is a mean and needn't be a level. Weight in a distant band can pull a mark far out, and the centre too.", "Densities of states are of both spins, and are converged to about 5%, except beside narrow peaks and in dips. Those at the Fermi level are averaged over about 0.1 eV, so beside a steep edge they take in its tail.", "The rest of the states lies in shells that aren't named, such as most elements' outer s, or in no orbital, as between the atoms. Most metals' empty p shells aren't projected on, so their neighbours' counts and shares take in part of that weight."], "structure": {"cell": {"a": 13.945, "b": 4.342, "c": 5.605, "beta": 110.54}, "sites": [["Pd", "4i", 0.1182, 0, 0.4165], ["Pd", "4i", 0.1509, 0, 0.9174], ["Pd", "4i", 0.3168, 0, 0.779], ["Pd", "4i", 0.4859, 0, 0.2407], ["Cu", "4i", 0.3107, 0, 0.3172], ["Si", "2a", 0, 0, 0]], "relaxed_in": "r²SCAN", "starting_structure": "a calculated one from the Alexandria database"}, "values": {"filled_shells": {"Pd 4d": {"electrons_per_atom": 9.4, "centre_eV": -2.62, "lower_mark_eV": -4.7, "upper_mark_eV": -0.6}, "Cu 3d": {"electrons_per_atom": 9.8, "centre_eV": -2.06, "lower_mark_eV": -3.7, "upper_mark_eV": -0.7}, "Si 3p": {"electrons_per_atom": 2.5, "centre_eV": -4.65, "lower_mark_eV": -5.9, "upper_mark_eV": -1.6}}, "states_at_the_fermi_level_per_eV_per_atom": 0.5, "mean_states_per_eV_per_atom_in_ranges_from_the_fermi_level": {"−1.5 to 0 eV": 1.68, "−0.3 to 0 eV": 0.68, "0 to 0.3 eV": 0.36, "0 to 1.5 eV": 0.32}, "shares_at_the_fermi_level_percent": {"Pd 4d": 72, "Cu 3d": 8, "Si 3p": 4, "the rest": 16}, "states_at_the_fermi_level_per_eV_per_atom_of_its_element": {"Pd 4d": 0.49, "Cu 3d": 0.21, "Si 3p": 0.24}}, "ground_state": {"method": "r²SCAN", "program": "our DFT code", "energy_above_hull_meV_per_atom": 58, "magnetic_order": "none"}, "notes_on_the_results": {"notes": ["Within 1.5 eV of the Fermi level the density of states, per eV and atom and averaged over about 0.1 eV, is highest (2.49) at −0.60 eV. Within 1.5 eV of the Fermi level it is lowest (0.28) at +0.85 eV."]}, "run_times": {"this_property": ["Our DFT code, r²SCAN single point with density of states (11 atoms, 567 k-points, 3,328-point k-mesh for the density of states): 78 s on 16 vCPUs (AMD EPYC)."]}}